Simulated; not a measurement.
{"formula": "Li2SrSiO4", "space_group": "P3_121", "property": "Seebeck coefficient against doping and temperature", "of": {"carriers": "electrons"}, "method": {"name": "Boltzmann equation at a constant relaxation time, on r²SCAN's bands with spin–orbit coupling", "program": "The DFT code and BoltzTraP2 26.3.1", "known_error": "In our only tests with gaps over 1 eV in r²SCAN, on three oxides and TiCoSb, whose gaps reach 2.2 eV, it fell short of all 14 measured coefficients, typically by a third. Our checks add no k-points between the lines that a note describes, so a value can occasionally be off by several times what they show, above all where many bands cross near an edge, as in a supercell."}, "notes": ["Each mass is that of one parabolic band with as many electrons and the same conductivity or Seebeck coefficient.", "The values without an axis are for grains of all orientations side by side.", "While one sign of carrier conducts, the coefficient depends on how the relaxation time changes with energy, and not on its length. The second set of values has scattering in proportion to the density of states, which in doped crystals missed measurements by more, nearly always falling short, and sometimes had the wrong sign.", "The highest power factor is sought among the dopings of 10¹⁷ to 10²¹ per cm³ that give the coefficient the carriers' own sign, and leave the Fermi level within 0.5 eV of the gap.", "Doping only moves the Fermi level in the static crystal's bands, which is crude at 10²¹ per cm³. Phonon drag and polarons are left out, and whether the crystal can be so doped or so heated isn't calculated.", "The remaining notes are on the crystal's structure and ground state.", "The gap in r²SCAN is typically 20 to 30% too narrow, by our tests."], "values": {"net_doping_per_cm3": [1e+18, 1e+19, 1e+20, 1e+21], "seebeck_coefficient_microvolt_per_K": {"300 K": [-438, -245, -88, -23], "600 K": [-530, -333, -152, -45], "900 K": [-584, -387, -198, -66]}, "seebeck_coefficient_with_scattering_by_density_of_states_microvolt_per_K": {"300 K": [-392, -201, -56, -6], "600 K": [-479, -283, -108, -11], "900 K": [-529, -332, -146, -19]}, "seebeck_coefficient_by_axis_microvolt_per_K": {"a": {"300 K": [-439, -246, -89, -24], "600 K": [-532, -335, -155, -48], "900 K": [-588, -390, -203, -72]}, "c": {"300 K": [-437, -244, -86, -20], "600 K": [-526, -329, -147, -36], "900 K": [-576, -379, -189, -49]}}, "conductivity_over_relaxation_time_1e18_per_ohm_m_s": {"300 K": [0.042, 0.42, 3.9, 29], "600 K": [0.04, 0.39, 3.8, 28], "900 K": [0.037, 0.37, 3.6, 28]}, "conductivity_over_relaxation_time_by_axis_1e18_per_ohm_m_s": {"a": {"300 K": [0.042, 0.42, 4.0, 32], "600 K": [0.04, 0.4, 3.9, 31], "900 K": [0.038, 0.38, 3.7, 31]}, "c": {"300 K": [0.041, 0.41, 3.8, 23], "600 K": [0.039, 0.38, 3.6, 22], "900 K": [0.035, 0.35, 3.3, 21]}}, "fermi_level_above_the_conduction_band_bottom_eV": {"300 K": [-0.07, 0.0, 0.11, 0.46], "600 K": [-0.19, -0.07, 0.09, 0.46], "900 K": [-0.33, -0.15, 0.05, 0.44]}, "conductivity_mass_in_electron_masses": {"300 K": [0.67, 0.68, 0.71, 0.98], "600 K": [0.71, 0.72, 0.74, 1.0], "900 K": [0.76, 0.76, 0.79, 1.0]}, "seebeck_mass_in_electron_masses": {"300 K": [0.65, 0.65, 0.67, 0.75], "600 K": [0.66, 0.66, 0.67, 0.75], "900 K": [0.67, 0.67, 0.68, 0.75]}, "highest_power_factor_over_relaxation_time_1e10_W_per_m_K2_s": {"300 K": 3.3, "600 K": 8.8, "900 K": 15}, "doping_at_that_power_factor_per_cm3": {"300 K": 4e+19, "600 K": 1e+20, "900 K": 2e+20}, "seebeck_coefficient_at_that_power_factor_microvolt_per_K": {"300 K": -134, "600 K": -139, "900 K": -144}, "gap_of_these_bands_eV": 5.38}, "structure": {"cell": {"a": 5.014, "c": 12.435}, "sites": [["Li", "6c", 0.0724, 0.4093, 0.4208], ["Sr", "3a", 0.4178, 0, "1/3"], ["Si", "3b", 0.2778, 0, "5/6"], ["O", "6c", 0.0352, 0.4856, 0.0602], ["O", "6c", 0.0679, 0.7612, 0.4963]], "relaxed_in": "r²SCAN", "starting_structure": "a calculated one from the Materials Project"}, "ground_state": {"method": "r²SCAN", "program": "dft", "energy_above_hull_meV_per_atom": 0, "magnetic_order": "none"}, "notes_on_the_results": {"notes": ["The bands have a gap of 5.38 eV, against a gap of 5.38 eV without spin–orbit coupling.", "The sums count the calculated bands' states within 1.2 eV of the band edges, with BoltzTraP2's limit on the Fermi function's argument (fd._FD_XMAX) set to 60. For the second set, our script finds the mean squared velocity at each energy in bins of 0.005 meV, on up to eight randomly shifted k-meshes.", "BoltzTraP2 interpolated the bands from 451 k-points that symmetry leaves distinct, and misses further points near the edges by about 1 meV. The crystal's lattice planes lie up to 12.4 Å apart, so each k-point near a band edge was put on a line of 16 across the zone, at right angles to those planes. As a check, the sums were repeated with lines of half as many, and with a Fourier series that is smoother from one line to the next, each time with other random shifts. That changes the given tables of Seebeck coefficients and conductivities by 4% or less, with a coefficient's size taken as at least 86 μV/K and at most 500."]}, "run_times": {"this_property": ["r²SCAN+SOC single point with band energies, 3 runs (24 atoms, 50 k-points): from 14 s (bands at 6 k-points) to 41 s (bands at 64 k-points) on 16 vCPUs (AMD EPYC), summing to 70 s.", "r²SCAN+SOC single point with band energies, 2 runs (24 atoms, 50 k-points, bands at 204 k-points): 2.1 to 2.5 min each on 16 vCPUs (Intel Xeon).", "BoltzTraP2, band interpolation and Boltzmann transport, 3 runs (24 atoms, 40 bands): from 55 s (231 irreducible k-points) to 90 s (451 irreducible k-points) on 4 vCPUs (AMD EPYC), summing to 3.4 min.", "Together these used 1.8 vCPU-hours."]}}